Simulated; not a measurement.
{"material": "ZrNi₂Si₂ on AlGaN₂(10-10)", "family": "contacts to nitride semiconductors", "design": {"semiconductor": "AlGaN2", "face": "(10-10)", "contact": "ZrNi2Si2"}, "name": "ZrNi₂Si₂ on AlGaN₂(10-10)", "semiconductor": "AlGaN2", "semiconductor_face": "(10-10)", "contact": "ZrNi2Si2", "contact_structure": "relaxed from COD 1530965", "contact_space_group": "I4/mmm", "spin": "none, so any magnetic order is left out", "terminating_element": null, "segregated_element": null, "method": "Periodic cells of alternating semiconductor and contact, each with two interfaces and its own orientation of the contact, which takes the strain. The learned potential PET-MAD chose each cell's endings and arrangement. Our DFT code then relaxed all but the semiconductor's middle in r²SCAN (PAW, 480 eV). A barrier joins r²SCAN's Fermi level to the bulk's HSE06 band edges through the electrostatic potential in that middle, with spin–orbit coupling in the valence edge. It is the named face's, and the interface energy is the mean of that face's and the opposite one's. The interface energy is against the bulk semiconductor and the strained contact, whose strain energy is the learned potential's, at the chemical potentials given, which are in the middle of any range that is left free, and against the pure element for any added atoms. That with no reservoir has each cell at the potentials that favour it least, of those that the two crystals allow with the difference between the two mixed elements held as given. A relaxation has settled once its forces are under 0.12 eV/Å and the next step promises under 0.03 eV, or once they are under 0.35 eV/Å and two steps have gained under 0.03 eV.", "check_against_measurements": {"summary": "This method failed its comparison with measurements on such contacts. Against published electron barriers of 13 contacts on GaN and AlN, it was 1.16 eV off (root mean square), though studies of n-type and p-type layers differ by more than that among themselves. Within one study, the difference between two contacts was 1.00 eV off, which is worse than the 0.42 eV of predicting none. AlGaN₂, BN, most compounds and interface energies are unchecked. That comparison came before the search was made to favour stoichiometric faces, and a rerun of most of its cases was still worse than predicting none. The calculated gaps of GaN and AlN are 3.15 and 5.61 eV, against a measured 3.43 (Liu et al., MRS Proceedings) and 6.02 (Physical Review B 82, 075208, 2010). So these values are this method's, and aren't known to be a real contact's.", "properties": {}}, "notes": ["with one cell, the barrier is that of the arrangement found, and another search could give a different one", "this face is nonpolar, but the ordered crystal's two sides differ, so the barrier is one side's, and is rough, as the potential's slope in the semiconductor's middle is followed in a straight line to the face", "every interface is clean and at 0 K; the search lets the outer 3 to 4 Å of each crystal mix, which for a reactive metal can take up most or all of the contact, as that may be only 11 Å thick", "the search is short and can miss the lowest arrangement, and the barriers have no image lowering or band bending", "the k-mesh is shifted to leave out the zone's centre, so states at a band's very edge aren't sampled; a negative barrier means that the Fermi level lies in the band, and its size is rough", "VASP supplied the band edges' small steps from the k-mesh to the true extrema, and the spin–orbit shift", "the two mixed elements' chemical potentials differ as the energies of formation of AlN and GaN do, or as nearly as the contact allows", "in choosing the cells, any more or less N than a stoichiometric face has was priced at whichever end of the semiconductor's range of chemical potentials favours it least", "AlGaN₂ is an ordered crystal, which stands for the alloy with equal parts"], "electron_barrier_eV": 1.33, "hole_barrier_eV": 2.85, "hse06_band_gap_eV": 4.18, "interface_energy_J_per_m2": 1.72, "interface_energy_with_no_reservoir_J_per_m2": 2.53, "values_are": "means over the cells", "cells_without_a_result": 0, "barrier_standard_error_eV": 0.27, "barrier_standard_error_is": "from the 0.27 eV by which such a contact's cells usually scatter", "chemical_potentials_against_the_elements_eV": {"Al": -2.6, "Ga": -0.65, "N": -0.65, "Zr": -1.41, "Ni": -0.71, "Si": -0.71}, "cells": [{"contact_face": "(110)", "contact_strains_percent": [-2.1, -3.9], "area_angstrom2": 48.1, "formula": "Al24Ga26N51Ni20Si22Zr12", "electron_barrier_eV": 1.33, "hole_barrier_eV": 2.85, "interface_energy_J_per_m2": 1.72, "rough_electron_barrier_at_the_opposite_face_eV": 1.71, "k_mesh": [6, 4, 1], "largest_force_eV_per_angstrom": 0.112, "relaxation_settled": true, "thickest_mixed_layer_angstrom": 0.0, "contact_atoms": 54, "contact_atoms_over_3.6_angstrom_from_the_semiconductors": 39, "structure_from_the_learned_potential": {"lattice_angstrom": [[0.0, 5.098, 0.0], [-9.436, 0.0, 0.0], [1.605, -1.754, 38.873]], "species": ["Zr", "Zr", "Si", "Si", "Si", "Si", "Ni", "Ni", "Ni", "Ni", "Zr", "Si", "Si", "Ga", "Ga", "Ga", "N", "N", "N", "N", "N", "N", "Al", "Al", "Al", "Ga", "Ga", "N", "N", "Ga", "N", "Al", "N", "Al", "N", "Al", "N", "Ga", "N", "Ga", "N", "Ga", "N", "Al", "N", "Al", "N", "Al", "N", "Ga", "N", "Ga", "N", "Ga", "N", "Al", "N", "Al", "N", "Al", "N", "Ga", "N", "Ga", "N", "Ga", "N", "Al", "N", "Al", "N", "Al", "N", "Ga", "N", "Ga", "N", "Ga", "N", "Al", "N", "Al", "N", "Al", "N", "Ga", "N", "Ga", "N", "Ga", "N", "Al", "Al", "Al", "N", "N", "N", "Ga", "Ga", "N", "Ga", "N", "N", "Al", "N", "N", "N", "Al", "Al", "N", "Ga", "N", "N", "Ga", "Zr", "Si", "Si", "Si", "Zr", "Si", "Zr", "Ni", "Ni", "Ni", "Ni", "Si", "Zr", "Si", "Si", "Zr", "Si", "Ni", "Ni", "Ni", "Ni", "Zr", "Zr", "Si", "Si", "Si", "Si", "Ni", "Ni", "Ni", "Ni", "Zr", "Zr", "Si", "Si", "Si", "Si", "Ni", "Ni", "Ni", "Ni"], "cartesian_positions_angstrom": [[-3.138, 2.031, -14.398], [-7.853, 4.838, -14.337], [-6.686, 2.324, -14.218], [-9.023, 2.321, -14.211], [-4.352, 4.528, -14.126], [-1.93, 4.528, -14.125], [-0.782, 0.93, -13.054], [-5.505, 0.926, -13.055], [-5.83, 3.467, -12.379], [-0.455, 3.468, -12.38], [-3.144, 4.945, -11.617], [-6.299, 0.193, -11.188], [-9.426, 0.195, -11.187], [-7.862, 2.79, -10.778], [-1.677, 2.604, -10.527], [-4.617, 2.602, -10.525], [-7.862, 0.661, -10.405], [-4.83, 0.62, -10.288], [-1.456, 0.621, -10.286], [-7.865, 3.23, -8.781], [-1.578, 3.205, -8.645], [-4.716, 3.205, -8.646], [-7.863, 5.112, -8.566], [-4.729, 5.09, -8.524], [-1.559, 5.09, -8.522], [-9.414, 2.551, -7.772], [-6.316, 2.551, -7.772], [-3.145, 0.579, -7.685], [-6.308, 0.586, -7.687], [-3.146, 2.539, -7.716], [-9.417, 0.587, -7.686], [-6.296, 0.006, -5.876], [-6.297, 3.207, -5.937], [-3.145, 0.004, -5.87], [-3.146, 3.211, -5.908], [-9.43, 0.006, -5.876], [-9.431, 3.207, -5.937], [-7.864, 2.55, -4.994], [-7.864, 0.584, -4.994], [-4.718, 2.55, -4.994], [-4.718, 0.584, -4.994], [-1.573, 2.55, -4.994], [-1.573, 0.584, -4.994], [-4.718, 0.012, -3.178], [-4.718, 3.217, -3.178], [-1.573, 0.012, -3.178], [-1.573, 3.217, -3.178], [-7.864, 0.012, -3.178], [-7.864, 3.217, -3.178], [-6.291, 2.55, -2.27], [-6.291, 0.584, -2.27], [-3.145, 2.55, -2.27], [-3.145, 0.584, -2.27], [-9.436, 2.55, -2.27], [-9.436, 0.584, -2.27], [-3.145, 0.012, -0.454], [-3.145, 3.217, -0.454], [-9.436, 0.012, -0.454], [-9.436, 3.217, -0.454], [-6.291, 0.012, -0.454], [-6.291, 3.217, -0.454], [-4.718, 2.55, 0.454], [-4.718, 0.584, 0.454], [-1.573, 2.55, 0.454], [-1.573, 0.584, 0.454], [-7.864, 2.55, 0.454], [-7.864, 0.584, 0.454], [-1.573, 0.012, 2.27], [-1.573, 3.217, 2.27], [-7.864, 0.012, 2.27], [-7.864, 3.217, 2.27], [-4.718, 0.012, 2.27], [-4.718, 3.217, 2.27], [-3.145, 2.55, 3.178], [-3.145, 0.584, 3.178], [-9.436, 2.55, 3.178], [-9.436, 0.584, 3.178], [-6.291, 2.55, 3.178], [-6.291, 0.584, 3.178], [-9.436, 0.012, 4.994], [-9.436, 3.217, 4.994], [-6.291, 0.012, 4.994], [-6.291, 3.217, 4.994], [-3.145, 0.012, 4.994], [-3.145, 3.217, 4.994], [-1.574, 2.551, 5.888], [-1.572, 0.586, 5.918], [-7.864, 2.552, 5.885], [-7.864, 0.588, 5.916], [-4.717, 2.55, 5.884], [-4.717, 0.587, 5.908], [-4.705, 5.104, 7.706], [-7.859, 5.109, 7.715], [-1.578, 5.105, 7.721], [-4.721, 3.214, 7.711], [-1.578, 3.212, 7.72], [-7.869, 3.217, 7.722], [-0.006, 2.546, 8.592], [-6.288, 2.548, 8.588], [-6.278, 0.59, 8.631], [-3.157, 2.541, 8.61], [-9.429, 0.586, 8.652], [-3.15, 0.577, 8.653], [-6.228, 5.121, 10.413], [-6.292, 3.232, 10.407], [-3.172, 3.212, 10.426], [-0.059, 3.227, 10.434], [-0.038, 5.123, 10.45], [-3.129, 5.096, 10.465], [-1.575, 0.581, 11.369], [-1.638, 2.535, 11.363], [-7.826, 0.524, 11.377], [-4.683, 0.59, 11.406], [-4.711, 2.633, 11.487], [-7.882, 2.695, 11.645], [-7.372, 0.317, 13.193], [-4.965, 0.4, 13.239], [-2.982, 2.989, 13.594], [-1.618, 0.452, 13.618], [-0.603, 2.995, 13.713], [-6.08, 2.972, 14.057], [-8.504, 1.658, 14.65], [-8.525, 4.251, 14.73], [-3.964, 1.618, 15.008], [-3.966, 4.308, 15.027], [-0.247, 0.436, 16.228], [-1.514, 2.971, 16.355], [-7.498, 2.938, 16.336], [-2.59, 0.421, 16.373], [-6.285, 0.406, 16.508], [-5.127, 2.954, 16.494], [-3.848, 4.251, 17.74], [-8.636, 1.678, 17.763], [-3.845, 1.671, 17.752], [-8.633, 4.241, 17.732], [-1.511, 0.414, 19.121], [-6.262, 2.959, 19.131], [-5.106, 0.41, 19.119], [-0.391, 2.966, 19.131], [-7.401, 0.406, 19.13], [-2.668, 2.962, 19.129], [-3.895, 1.687, 20.486], [-8.607, 4.232, 20.499], [-3.893, 4.232, 20.483], [-8.604, 1.688, 20.499], [-1.531, 2.943, 21.888], [-6.248, 0.433, 21.864], [-5.107, 2.985, 21.858], [-0.396, 0.389, 21.846], [-7.388, 2.984, 21.866], [-2.674, 0.387, 21.838], [-3.881, 4.234, 23.27], [-8.625, 1.691, 23.171], [-3.872, 1.691, 23.165], [-8.619, 4.235, 23.274]]}, "structure_relaxed_in_r2scan": {"lattice_angstrom": [[0.0, 5.098, 0.0], [-9.436, 0.0, 0.0], [1.631, -1.743, 38.881]], "species": ["Zr", "Zr", "Si", "Si", "Si", "Si", "Ni", "Ni", "Ni", "Ni", "Zr", "Si", "Si", "Ga", "Ga", "Ga", "N", "N", "N", "N", "N", "N", "Al", "Al", "Al", "Ga", "Ga", "N", "N", "Ga", "N", "Al", "N", "Al", "N", "Al", "N", "Ga", "N", "Ga", "N", "Ga", "N", "Al", "N", "Al", "N", "Al", "N", "Ga", "N", "Ga", "N", "Ga", "N", "Al", "N", "Al", "N", "Al", "N", "Ga", "N", "Ga", "N", "Ga", "N", "Al", "N", "Al", "N", "Al", "N", "Ga", "N", "Ga", "N", "Ga", "N", "Al", "N", "Al", "N", "Al", "N", "Ga", "N", "Ga", "N", "Ga", "N", "Al", "Al", "Al", "N", "N", "N", "Ga", "Ga", "N", "Ga", "N", "N", "Al", "N", "N", "N", "Al", "Al", "N", "Ga", "N", "N", "Ga", "Zr", "Si", "Si", "Si", "Zr", "Si", "Zr", "Ni", "Ni", "Ni", "Ni", "Si", "Zr", "Si", "Si", "Zr", "Si", "Ni", "Ni", "Ni", "Ni", "Zr", "Zr", "Si", "Si", "Si", "Si", "Ni", "Ni", "Ni", "Ni", "Zr", "Zr", "Si", "Si", "Si", "Si", "Ni", "Ni", "Ni", "Ni"], "cartesian_positions_angstrom": [[-3.145, 2.023, -14.375], [-7.862, 4.844, -14.349], [-6.691, 2.326, -14.248], [-9.043, 2.33, -14.25], [-4.365, 4.536, -14.128], [-1.916, 4.526, -14.127], [-0.757, 0.937, -13.072], [-5.527, 0.944, -13.069], [-5.873, 3.467, -12.375], [-0.412, 3.464, -12.366], [-3.142, 4.962, -11.607], [-6.303, 0.224, -11.203], [-9.421, 0.225, -11.202], [-7.865, 2.841, -10.772], [-1.686, 2.606, -10.549], [-4.602, 2.606, -10.553], [-7.862, 0.679, -10.394], [-4.832, 0.628, -10.285], [-1.456, 0.629, -10.283], [-7.863, 3.24, -8.752], [-1.576, 3.207, -8.644], [-4.714, 3.207, -8.647], [-7.862, 5.121, -8.565], [-4.726, 5.088, -8.532], [-1.563, 5.088, -8.53], [-9.417, 2.555, -7.777], [-6.308, 2.555, -7.777], [-3.145, 0.581, -7.682], [-6.305, 0.592, -7.681], [-3.145, 2.543, -7.728], [-9.42, 0.592, -7.681], [-6.296, 0.006, -5.883], [-6.295, 3.208, -5.928], [-3.145, 0.004, -5.878], [-3.146, 3.209, -5.904], [-9.43, 0.006, -5.883], [-9.431, 3.208, -5.928], [-7.864, 2.55, -4.994], [-7.864, 0.584, -4.994], [-4.718, 2.55, -4.994], [-4.718, 0.584, -4.994], [-1.573, 2.55, -4.994], [-1.573, 0.584, -4.994], [-4.718, 0.012, -3.178], [-4.718, 3.217, -3.178], [-1.573, 0.012, -3.178], [-1.573, 3.217, -3.178], [-7.864, 0.012, -3.178], [-7.864, 3.217, -3.178], [-6.291, 2.55, -2.27], [-6.291, 0.584, -2.27], [-3.145, 2.55, -2.27], [-3.145, 0.584, -2.27], [-9.436, 2.55, -2.27], [-9.436, 0.584, -2.27], [-3.145, 0.012, -0.454], [-3.145, 3.217, -0.454], [-9.436, 0.012, -0.454], [-9.436, 3.217, -0.454], [-6.291, 0.012, -0.454], [-6.291, 3.217, -0.454], [-4.718, 2.55, 0.454], [-4.718, 0.584, 0.454], [-1.573, 2.55, 0.454], [-1.573, 0.584, 0.454], [-7.864, 2.55, 0.454], [-7.864, 0.584, 0.454], [-1.573, 0.012, 2.27], [-1.573, 3.217, 2.27], [-7.864, 0.012, 2.27], [-7.864, 3.217, 2.27], [-4.718, 0.012, 2.27], [-4.718, 3.217, 2.27], [-3.145, 2.55, 3.178], [-3.145, 0.584, 3.178], [-9.436, 2.55, 3.178], [-9.436, 0.584, 3.178], [-6.291, 2.55, 3.178], [-6.291, 0.584, 3.178], [-9.436, 0.012, 4.994], [-9.436, 3.217, 4.994], [-6.291, 0.012, 4.994], [-6.291, 3.217, 4.994], [-3.145, 0.012, 4.994], [-3.145, 3.217, 4.994], [-1.576, 2.55, 5.9], [-1.573, 0.585, 5.913], [-7.866, 2.55, 5.891], [-7.864, 0.587, 5.908], [-4.717, 2.548, 5.893], [-4.717, 0.586, 5.904], [-4.711, 5.102, 7.714], [-7.868, 5.106, 7.72], [-1.583, 5.103, 7.729], [-4.725, 3.21, 7.709], [-1.592, 3.208, 7.72], [-7.883, 3.214, 7.708], [-0.016, 2.548, 8.609], [-6.304, 2.544, 8.592], [-6.285, 0.588, 8.62], [-3.167, 2.538, 8.636], [-9.436, 0.587, 8.646], [-3.153, 0.575, 8.651], [-6.241, 5.113, 10.417], [-6.33, 3.229, 10.379], [-3.198, 3.205, 10.445], [-0.092, 3.235, 10.419], [-0.049, 5.124, 10.461], [-3.14, 5.091, 10.479], [-1.585, 0.579, 11.38], [-1.65, 2.54, 11.395], [-7.839, 0.548, 11.362], [-4.69, 0.581, 11.384], [-4.771, 2.633, 11.495], [-7.906, 2.713, 11.659], [-7.362, 0.334, 13.176], [-4.972, 0.454, 13.208], [-2.894, 2.988, 13.646], [-1.568, 0.47, 13.619], [-0.513, 3.028, 13.7], [-6.05, 2.997, 14.033], [-8.476, 1.668, 14.651], [-8.475, 4.278, 14.744], [-3.94, 1.626, 15.006], [-3.956, 4.352, 14.963], [-0.22, 0.445, 16.241], [-1.485, 2.979, 16.333], [-7.462, 2.953, 16.334], [-2.577, 0.423, 16.367], [-6.255, 0.425, 16.524], [-5.09, 2.98, 16.478], [-3.816, 4.263, 17.746], [-8.602, 1.687, 17.775], [-3.824, 1.681, 17.74], [-8.61, 4.252, 17.744], [-1.485, 0.423, 19.121], [-6.247, 2.968, 19.119], [-5.078, 0.422, 19.115], [-0.362, 2.972, 19.125], [-7.382, 0.413, 19.14], [-2.645, 2.966, 19.115], [-3.882, 1.703, 20.478], [-8.586, 4.237, 20.502], [-3.876, 4.235, 20.474], [-8.578, 1.698, 20.5], [-1.516, 2.948, 21.88], [-6.227, 0.455, 21.87], [-5.082, 3.003, 21.858], [-0.383, 0.394, 21.836], [-7.365, 3.001, 21.864], [-2.659, 0.393, 21.826], [-3.842, 4.24, 23.27], [-8.625, 1.707, 23.138], [-3.838, 1.707, 23.147], [-8.621, 4.238, 23.266]]}}], "notes_on_the_results": {"notes": ["the search could add or remove atoms at the chemical potentials given, as if from a reservoir, and the interface energy includes what that gained; had the two crystals been their only source, with pure elements left over or the alloy's proportions shifted, the same cells would give 2.53 J/m², or less if those elements reacted in turn"]}, "run_times": ["structure search with the learned potential PET-MAD (155 atoms): 779 s on 16 vCPUs (AMD EPYC).", "r²SCAN relaxation in our DFT code (155 atoms): 410 s on 16 vCPUs (Intel Xeon).", "r²SCAN single point in our DFT code (155 atoms): 1,024 s on 16 vCPUs (AMD EPYC)."]}